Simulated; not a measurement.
{"material": "amorphous Zr₇₂Si₂₈ oxide", "nominal_atomic_percent": {"O": 66.67, "Si": 9.33, "Zr": 24.0}, "how_its_cells_were_made": "The learned potential PET-MAD-S 1.6 cooled 6 melts of about 100 atoms (starting temperature 3600 to 4200 K) at 80 to 93 K/ps, with its pressure corrected to DFT's, to 45% of their starting temperature, and then to 300 K in a few ps. VASP, in r²SCAN+rVV10 without spin, then relaxed each glass's atoms and volume at 0 K. Springs kept the hot anions from pairing. So fast a quench leaves more disorder than a real glass has, and the composition may really crystallise or unmix.", "cell": "Number 5 of 6. One cell's values scatter about the glass's.", "atoms_in_the_cell": {"O": 68, "Si": 10, "Zr": 24}, "structure": {"method": "A learned potential's quench, last relaxed in r²SCAN+rVV10 by our DFT code.", "cubic_cell_side_angstrom": 10.858, "positions_angstrom": {"O": [[3.4, 3.03, 3.17], [4.66, 2.51, 6.1], [3.04, 6.76, 4.67], [7.61, 7.99, 5.61], [5.42, 4.95, 4.23], [8.5, 1.49, 9.2], [3.23, 5.39, 8.98], [3.95, 5.21, 6.46], [8.82, 1.6, 2.54], [5.96, 2.07, 9.78], [5.93, 3.27, 1.73], [9.35, 4.21, 8.23], [8.54, 6.72, 7.73], [3.4, 2.85, 9.74], [10.42, 9.54, 7.86], [3.2, 5.45, 2.46], [5.09, 5.04, 0.24], [9.04, 7.33, 3.4], [7.77, 3.1, 0.2], [10.58, 1.79, 6.72], [4.23, 7.8, 8.89], [7.17, 0.77, 0.78], [6.02, 0.53, 5.56], [7.19, 8.91, 1.74], [0.76, 6.35, 3.48], [7.97, 4.68, 3.06], [8.21, 10.58, 6.75], [9.43, 8.1, 10.04], [4.64, 1.53, 0.81], [1.11, 8.9, 9.85], [0.18, 6.95, 8.5], [1.69, 8.75, 4.1], [0.32, 0.3, 3.91], [6.91, 2.86, 4.56], [0.37, 8.42, 1.6], [10.64, 4.16, 2.19], [7.73, 5.33, 5.51], [7.31, 5.28, 9.73], [2.21, 10.34, 2.23], [10.39, 3.26, 10.61], [7.26, 2.41, 7.03], [1.84, 3.67, 0.66], [8.81, 6.17, 0.75], [5.12, 10.85, 7.96], [10.19, 3.43, 4.62], [1.28, 3.52, 8.36], [6.65, 8.99, 8.8], [2.8, 0.21, 4.7], [5.54, 0.1, 2.93], [4.48, 8.53, 2.12], [0.41, 5.71, 10.67], [9.5, 10.25, 0.92], [10.82, 0.68, 9.77], [8.51, 9.84, 3.98], [10.24, 8.42, 5.47], [2.65, 7.25, 0.52], [2.97, 1.37, 7.78], [2.21, 7.57, 7.13], [5.49, 4.08, 8.28], [5.83, 7.61, 10.82], [6.0, 6.76, 7.17], [2.46, 0.47, 10.62], [2.01, 3.76, 5.88], [4.75, 9.96, 10.54], [10.63, 5.66, 5.76], [6.29, 6.49, 2.22], [0.36, 1.41, 1.3], [4.66, 9.17, 6.03]], "Si": [[10.63, 8.47, 8.98], [6.93, 4.47, 4.31], [5.89, 7.89, 1.6], [7.49, 6.6, 6.55], [8.89, 8.43, 4.61], [1.69, 10.33, 3.83], [6.29, 2.14, 0.55], [0.35, 4.34, 0.68], [6.26, 2.12, 5.83], [5.36, 8.72, 9.69]], "Zr": [[4.15, 10.59, 1.63], [7.06, 5.01, 1.09], [4.03, 7.27, 6.41], [4.22, 0.97, 9.5], [5.27, 5.78, 9.24], [9.26, 8.13, 1.31], [0.98, 7.28, 5.51], [9.91, 5.31, 3.81], [3.99, 0.46, 6.24], [3.33, 3.65, 7.66], [9.64, 0.51, 7.83], [1.4, 2.24, 9.97], [2.08, 6.92, 9.57], [7.42, 3.28, 8.79], [10.57, 2.04, 3.19], [9.34, 5.91, 9.42], [3.8, 3.77, 1.4], [3.45, 4.6, 4.48], [6.55, 9.68, 6.92], [9.23, 1.46, 0.25], [2.32, 7.3, 2.5], [0.76, 10.26, 0.59], [7.46, 10.84, 2.65], [0.06, 3.72, 6.69]]}}, "density": {"method": "The volume that VASP's r²SCAN+rVV10 gave after the learned potential's quench.", "known_error": "It was 4% from the measured density (root mean square) in 45 oxide glasses and dense films.", "g_per_cm3": 4.62}, "thermal_conductivity": {"method": "Calculated by the harmonic theory of Allen and Feldman, in r²SCAN+rVV10 without spin, by our plane-wave PAW DFT code. That relaxed the cell's atoms again at its volume, to 0.003 eV/Å, and found its force constants by perturbation theory, at 500 eV and Γ. They were interpolated to 4×4×4 wavevectors, with the long-ranged forces of the Born charges. A mode's diffusivity sums its couplings to the others by the heat flux, and we gave that sum's delta function a Gaussian's standard deviation of 1.2 meV, which is four spacings of the lower half of the modes. The modes have Bose–Einstein statistics, and the structure is frozen at every temperature. Anharmonicity, the long free paths of sound waves, any electrons' heat and a film's interfaces are left out.", "known_error": "It usually reads low, and it failed its check on films. For about 55 bulk oxide glasses at room temperature, it gave a median 0.8 of the measured value, and 0.65 to 1.1 for eight in ten. About a quarter of those were measured as diffusivities, which we multiplied by our own heat capacities. For 19 oxide and nitride films the median was 0.8 too, but that range was 0.5 to 1.6, and it predicted the changes between one laboratory's films no better than assuming none. In–Zn and In–Ga–Zn oxides read 0.45 to 0.75, and no oxide of Hf or Zr could be checked. Other temperatures are nearly unchecked, and the cold values can be much lower still, as Si₃N₄'s was at 100 K.", "at_300_k_w_per_m_k": 0.88, "along_x_y_and_z_at_300_k_w_per_m_k": [0.895, 0.87, 0.876], "by_temperature_w_per_m_k": {"100 K": 0.426, "150 K": 0.602, "200 K": 0.728, "250 K": 0.817, "300 K": 0.88, "400 K": 0.961, "500 K": 1.01, "600 K": 1.04}}, "dielectric_response": {"method": "Perturbation theory in r²SCAN+rVV10 by our DFT code, on a shifted 2×2×2 mesh, with the ions' part from the harmonic modes at Γ. One soft mode can dominate that part in a cell.", "known_error": "These weren't themselves checked against measurements. In 356 oxide cells both constants were a median 2% above those of a method in VASP, whose static constant erred by about 25% against measured oxides. That one was 1.6 to 1.8 times too high for five of nine films with much La or Zr, and only 0.4 to 0.6 of the four highest measured constants, those of Nb₂O₅, SrTa₂O₆, LaLuO₃ and a bismuth borate.", "electronic_dielectric_constant": 3.95, "static_dielectric_constant": 16.6, "mean_born_charges_e": {"O": -2.28, "Si": 3.53, "Zr": 4.99}}, "run_times": ["r²SCAN+rVV10 relaxation, perturbation theory with a field and Allen–Feldman sums in our DFT code (102 atoms): 532 s on 16 vCPUs (AMD EPYC)."]}